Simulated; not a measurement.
{"formula": "FePd6Sn", "space_group": "P4/mmm", "property": "magnetocrystalline anisotropy and orbital moments", "method": {"name": "r²SCAN with spin–orbit coupling, in the projected form, by second variation, summed by tetrahedra", "program": "dft", "known_error": "On 20 ferromagnetic metals in our tests, given their measured structures and orders, it had the measured easy direction for 16 and the anisotropy constant within a factor of two for 10, but another order can reverse its sign. r²SCAN has no unique form for spins that can tilt. On 60 random magnets with small cells, in the DFT code but with smearing, older PAW data and coarser k-meshes, the spin–orbit part in its multicollinear form, which we trust less, differed from the projected form's by a median of 21%, and had the other sign for 6. In the projected form, second variation came within 10% of self-consistent runs for 56 of the 58 of those that had both."}, "notes": ["The anisotropy is for 0 K, and includes the dipolar energy. We haven't tested the orbital moments against measurements.", "An element's sites are numbered as they come in the structure.", "The remaining notes are on the crystal's structure and ground state.", "r²SCAN puts the magnetic metals Cr, Fe and Co too low in energy beside many of their compounds, so one that has been made can seem unstable, most of all where that element is among its competing phases.", "r²SCAN can give a metal moments that are too large, or that the real one lacks, and can choose the wrong order."], "caution": "Some of these results are doubtful; see the notes after them.", "values": {"anisotropy_constant_MJ_per_m3": -0.11, "anisotropy_energy_meV_per_magnetic_atom": -0.082, "easy_plane_at_right_angles_to": "c", "direction_is_clear_of_the_k_point_error": true, "orbital_moments_μB": {"spins along c": {"Fe": 0.062, "Pd1": 0.028, "Pd3": 0.019}, "spins along a": {"Fe": 0.062, "Pd1": 0.025, "Pd3": 0.018}}}, "structure": {"cell": {"a": 3.95, "c": 7.805}, "sites": [["Fe", "1a", 0, 0, 0], ["Pd", "1c", 0.5, 0.5, 0], ["Pd", "1d", 0.5, 0.5, 0.5], ["Pd", "4i", 0, 0.5, 0.2394], ["Sn", "1b", 0, 0, 0.5]], "relaxed_in": "r²SCAN", "starting_structure": "a calculated one from the Alexandria database"}, "ground_state": {"method": "r²SCAN", "program": "dft", "energy_above_hull_meV_per_atom": 20, "magnetic_order": "antiferromagnetic"}, "notes_on_the_results": {"notes": ["In the calculated order, spins are parallel out to 5.59 Å, and opposed in all of the Fe–Fe pairs at 7.80 Å and in none at 7.90 Å. The real crystal's pattern can be another.", "Spin–orbit coupling is added to the collinear state by second variation. In r²SCAN the spin moments within atomic spheres are Fe ±3.62, Pd1 ±0.24, Pd3 ±0.17 μB.", "The spins lie in the plane at right angles to c. Along c they cost 0.082 meV per magnetic atom more, so K = −0.108 MJ/m³, to within about 0.039 from the k-points and how they are summed.", "In meV per magnetic atom, the energy along a less that along c is made of −0.004 from spin–orbit coupling in second variation with smearing, +0.022 from removing the smearing and −0.100 from the dipolar fields between the atoms (without a sample's shape). Half the change in each element's spin–orbit energy is Fe +0.015, Pd −0.040, Sn +0.016. That splits what two elements cause together equally between them, and would add up to the first part if second order were exact. The shares leave out what removing the smearing adds, so they are at best a rough guide to which element causes the anisotropy.", "Orbital moments are means over a site's atoms, projected on orthogonalised (Löwdin) atomic orbitals, in second variation, and positive where parallel to the atom's spin.", "The elements' parts nearly cancel, so second variation may be far off a self-consistent result.", "The dipolar part is summed over the spin density of the run without spin–orbit coupling. It leaves out each atom's field on itself, taking an atom to be all the points that lie nearest to it.", "In its projected form, r²SCAN sees the spin density only along the direction that is being tested, so a tilt of the spins away from that direction has no exchange field.", "By the DFT code's own check, second variation's spin–orbit part may be off even in sign, through terms of higher order in the coupling or too coarse a k-mesh.", "The finest k-mesh has 1,600 points. The directions' energies are summed on it by tetrahedra, which have no smearing but converge more slowly with the k-mesh. The density, the spin and orbital moments and the elements' shares have a Gaussian smearing of 0.1 eV. The PAW data and the cutoff, of 561 eV, are the defaults of the DFT code."]}, "run_times": {"this_property": ["r²SCAN single point (16 atoms, 200 k-points, spin-polarised): 2.3 min on 8 vCPUs (Intel Xeon).", "NumPy and SciPy, dipolar sum over the spin density: 24 s on 8 vCPUs (Intel Xeon).", "r²SCAN single point with force-theorem magnetic anisotropy, continued from the converged state (16 atoms, 200 k-points, 1,600-point k-mesh for the non-self-consistent bands, spin-polarised): 13 min on 8 vCPUs (Intel Xeon).", "Together these used 2.1 vCPU-hours."]}}